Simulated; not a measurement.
{"formula": "Hf2GaGe", "space_group": "P2_1/m", "property": "electric field gradients and quadrupole couplings", "method": {"name": "r²SCAN", "program": "dft", "known_error": "In our tests on 74 crystals, 83 quadrupole couplings of various elements lay typically 10% from the measured ones, and within 25% four times in five, though small ones can be far off."}, "notes": ["The gradients are for atoms at rest. Vzz is the tensor's principal value of largest size. A coupling is the size of eQVzz/h, for the isotope's tabulated quadrupole moment Q (Stone, IAEA, INDC(NDS)-0833, 2021). A site's number counts its element's sites in the structure's order.", "Spin–orbit coupling is left out, which can move the gradients at and beside Hf. In our tests it moved some heavy elements' by next to nothing, and Bi's in Bi₂Se₃ by over half."], "caution": "Some of these results are doubtful; see the notes after them.", "structure": {"cell": {"a": 5.361, "b": 3.798, "c": 7.617, "beta": 110.17}, "sites": [["Hf", "2e", 0.2099, 0.25, 0.427], ["Hf", "2e", 0.7164, 0.25, 0.93], ["Ga", "2e", 0.6179, 0.25, 0.2932], ["Ge", "2e", 0.1255, 0.25, 0.7931]], "relaxed_in": "r²SCAN", "starting_structure": "a calculated one from the Alexandria database"}, "values": {"sites": {"Hf1": {"Vzz_1e21_V_per_m2": -4.81, "asymmetry": 0.63, "isotope": "177Hf", "quadrupole_coupling_size_MHz": 392, "highest_NQR_line_MHz": 80.5}, "Hf2": {"Vzz_1e21_V_per_m2": 2.58, "asymmetry": 0.37, "isotope": "177Hf", "quadrupole_coupling_size_MHz": 210, "highest_NQR_line_MHz": 44.5}, "Ga": {"Vzz_1e21_V_per_m2": -4.88, "asymmetry": 0.22, "Vzz_axis": "at 89° to its shortest bond (to Ge)", "isotope": "69Ga", "quadrupole_coupling_size_MHz": 20.2, "highest_NQR_line_MHz": 10.2}, "Ge": {"Vzz_1e21_V_per_m2": -3.96, "asymmetry": 0.55, "isotope": "73Ge", "quadrupole_coupling_size_MHz": 18.8, "highest_NQR_line_MHz": 3.05}}}, "ground_state": {"method": "r²SCAN", "program": "dft", "energy_above_hull_meV_per_atom": 0, "magnetic_order": "none"}, "notes_on_the_results": {"notes": ["By Löwdin's projections, Ga's p orbital along the axis of Vzz holds 0.94 electrons, and the two across it 0.79 each on average. These counts move charge from anions to cations, so they compare only between sites with like neighbours, and to about 0.03 electron. In our tests an imbalance of under 0.2 electron followed the gradient poorly.", "At Hf1, Hf2 and Ge, a coarser mesh of k-points may change the gradient by up to a quarter, or by 0.04 × 10²¹ V/m² where it is small."]}, "run_times": {"this_property": ["r²SCAN single point with electric field gradients, 2 runs (8 atoms): 30 s (1,296 k-points) and 60 s (2,688 k-points) on 16 vCPUs (AMD EPYC).", "r²SCAN single point (8 atoms, 630 k-points): 21 s on 16 vCPUs (AMD EPYC).", "Together these used 30 vCPU-minutes."]}}